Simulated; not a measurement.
{"formula": "LaRh6GeSb3", "space_group": "P-6m2", "property": "Bader charges", "method": {"name": "r²SCAN, with Bader's analysis of the density", "program": "our DFT code", "known_error": "In our tests on over 100 crystals, our DFT code's and VASP's mean charges of an element differed by 0.01 e in the median, and by about 0.3 e at most, in perchlorates, where our DFT code's match a calculation with all the electrons."}, "notes": ["Sites are numbered by element in the order of the structure's list, and are given only where an element's atoms differ by 0.05 e or more.", "A Bader charge is not an oxidation state: in a salt it's usually smaller, and in an alloy it also counts how the atoms share the space.", "Our own script averages the atoms' charges, and gives any maximum of the density on a bond between two like atoms of a non-metal or metalloid to those atoms.", "Electrons between the atoms, as in an electride, count as an atom's unless the density has a maximum there.", "The values leave out spin–orbit coupling."], "values": {"mean_charges_e": {"La": 1.54, "Rh": -0.43, "Ge": 0.41, "Sb": 0.22}, "charges_of_unlike_sites_e": {"Rh1": -0.4, "Rh2": -0.47}, "mean_basin_volumes_Å3": {"La": 20.7, "Rh": 17.5, "Ge": 12.6, "Sb": 18.9}}, "structure": {"cell": {"a": 7.479, "c": 4.024}, "sites": [["La", "1a", 0, 0, 0], ["Rh", "3j", 0.529, 0.471, 0], ["Rh", "3k", 0.207, 0.793, 0.5], ["Ge", "1c", "1/3", "2/3", 0], ["Sb", "3k", 0.807, 0.193, 0.5]], "relaxed_in": "r²SCAN", "starting_structure": "a calculated one from the Open Quantum Materials Database"}, "ground_state": {"method": "r²SCAN", "program": "our DFT code", "energy_above_hull_meV_per_atom": 13, "magnetic_order": "none"}, "run_times": {"this_property": ["Our DFT code, r²SCAN single point with Bader charges (11 atoms, 588 k-points): 42 s on 4 vCPUs (Intel Xeon)."]}}